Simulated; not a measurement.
{"material": "amorphous Sc₀.₇Hf₀.₃O₁.₆₅ on Si", "family": "amorphous insulators on silicon, germanium and other cubic channels", "design": {"channel": "Si", "host": "Sc", "guest": "Hf", "share": 0.3, "nitrogen": 0}, "what": "one periodic stack of amorphous Sc₀.₇Hf₀.₃O₁.₆₅ and Si(001), with two interfaces", "formula": "Hf13Sc30O87Si88", "method": "A stack is periodic, with two abrupt interfaces on Si(001), and has no native oxide, interlayer, hydrogen or fixed charge. The insulator has just enough extra anions to take the electrons of the faces' cut bonds. The insulator was melted and quenched between the faces by the learned potential PET-MAD, with every mass set to 25 u, under restraints that keep the channel whole, its back bonds free of anions, the anions apart and the film unpolarised. Then r²SCAN relaxed it for up to about eight steps at one k-point, with the channel's inner planes held, and lined up the two sides by the potentials at their atoms. The insulator's edges are medians over 6 cells of the glass alone, which PET-MAD quenched and r²SCAN relaxed. They are from PBE0 with 1/ε∞ of exact exchange, in one snapshot of PET-MAD's zero-point and 300 K vibrations. The channel's edges are HSE06's at r²SCAN's lattice, with the valence edge raised as spin–orbit coupling raises r²SCAN's. The code is our DFT code, but for the channel's lattice and spin–orbit shift and the glass's ε∞, which are VASP's.", "check_against_measurements": {"summary": "This method failed its check, against internal photoemission from one group on 12 channels and photoemission from seven groups on silicon. Between channels, a change in the insulator's conduction edge over the channel's valence edge was 0.68 eV off (root mean square), where 0.5 was allowed and predicting no change gives 0.70. A change of insulator was 0.69 eV off for electrons, against 0.64, and 0.87 for holes, against 0.92. Without silica, both were about twice as far off as predicting no change. Against internal photoemission, the conduction edges of insulators other than silica lay 0.5 eV too low on silicon, on average, and 0.5 eV too high on germanium. Barriers for holes were 0.7 eV too high on average, and Al₂O₃'s and HfO₂'s on silicon 0.9 to 2.3 eV too high. Nine of the alloy channels weren't compared, SiGe among them. The channel's gap, which the barrier for electrons subtracts, is unchecked, as are the density, the permittivity and the bonds.", "properties": {}}, "caveats": ["The potential feels no long-range field, and it sets where the ions near the interface end up, and so the interface's dipole. Melting eight pairs again in r²SCAN moved their mean barriers by up to 0.7 eV, and the standard errors leave that out.", "A stack has a gap if r²SCAN gives it over 0.3 eV at its one k-point. The others are averaged in, and the mean is unsound if they are the majority.", "By our own rule, a cell is partly crystallised if its cations' strongest Bragg peak is over half a perfect crystal's. Glassy ones have 0.15 to 0.4 of it, and some lie between.", "The hybrid's gaps of these glasses can miss those of real films by about 2 eV either way. Silica's is 9.9 eV against a measured 8.9 (Afanas'ev and Stesmans, 2000)."], "against_photoemission": "This very pair wasn't compared. In the check's Sc₂O₃ on Si, the insulator's conduction edge over the channel's valence edge is 0.33 eV below one group's measured value, and the barrier for holes is 0.51 eV above what follows from that group's gap of the insulator. This design may miss by another amount.", "this_stack": {"electron_barrier_ev": 1.279, "hole_barrier_ev": 3.569, "r2scan_gap_at_one_k_point_ev": 1.28}, "mean_of_all_stacks": {"electron_barrier_ev": 1.392, "hole_barrier_ev": 3.458, "percent_with_a_gap": 100.0}, "partly_crystallised": false, "strongest_bragg_peak_of_the_cations": 0.381, "mean_atom_of_the_channel_faces": {"bonds_to_insulator_anions": 2.0, "bonds_to_insulator_cations": 0.0, "bonds_along_the_face": 0.0, "share_with_under_four_bonds": 0.0}, "largest_force_left_ev_angstrom": 0.054, "quench_ps": 13.8, "structure_from_learned_potential": {"lattice_angstrom": [[10.88, 0.0, 0.0], [0.0, 10.88, 0.0], [0.0, 0.0, 30.697]], "sites_fractional": [["Si", 0.9751, 0.9931, 0.4414], ["Si", 0.2755, 0.2732, 0.448], ["Si", 0.9886, 0.4779, 0.4459], ["Si", 0.2754, 0.7784, 0.4476], ["Si", 0.4867, 0.9915, 0.4492], ["Si", 0.7818, 0.2605, 0.4402], ["Si", 0.4779, 0.4912, 0.4455], ["Si", 0.7874, 0.7742, 0.438], ["Si", 0.1311, 0.3739, 0.4009], ["Si", 0.3808, 0.1298, 0.4028], ["Si", 0.1292, 0.8816, 0.4029], ["Si", 0.3758, 0.6336, 0.4005], ["Si", 0.6305, 0.3818, 0.4035], ["Si", 0.8764, 0.1246, 0.3925], ["Si", 0.6289, 0.8818, 0.4015], ["Si", 0.891, 0.6258, 0.3983], ["Si", 0.0066, 0.2538, 0.3537], ["Si", 0.2526, 0.0057, 0.3568], ["Si", 0.0113, 0.7544, 0.355], ["Si", 0.2521, 0.504, 0.356], ["Si", 0.5058, 0.2539, 0.357], ["Si", 0.7461, 0.9998, 0.353], ["Si", 0.5045, 0.7538, 0.3559], ["Si", 0.7531, 0.5038, 0.3561], ["Si", 0.125, 0.125, 0.3101], ["Si", 0.375, 0.375, 0.3101], ["Si", 0.125, 0.625, 0.3101], ["Si", 0.375, 0.875, 0.3101], ["Si", 0.625, 0.125, 0.3101], ["Si", 0.875, 0.375, 0.3101], ["Si", 0.625, 0.625, 0.3101], ["Si", 0.875, 0.875, 0.3101], ["Si", 0.0, 0.0, 0.2658], ["Si", 0.25, 0.25, 0.2658], ["Si", 0.0, 0.5, 0.2658], ["Si", 0.25, 0.75, 0.2658], ["Si", 0.5, 0.0, 0.2658], ["Si", 0.75, 0.25, 0.2658], ["Si", 0.5, 0.5, 0.2658], ["Si", 0.75, 0.75, 0.2658], ["Si", 0.125, 0.375, 0.2215], ["Si", 0.375, 0.125, 0.2215], ["Si", 0.125, 0.875, 0.2215], ["Si", 0.375, 0.625, 0.2215], ["Si", 0.625, 0.375, 0.2215], ["Si", 0.875, 0.125, 0.2215], ["Si", 0.625, 0.875, 0.2215], ["Si", 0.875, 0.625, 0.2215], ["Si", 0.0, 0.25, 0.1772], ["Si", 0.25, 0.0, 0.1772], ["Si", 0.0, 0.75, 0.1772], ["Si", 0.25, 0.5, 0.1772], ["Si", 0.5, 0.25, 0.1772], ["Si", 0.75, 0.0, 0.1772], ["Si", 0.5, 0.75, 0.1772], ["Si", 0.75, 0.5, 0.1772], ["Si", 0.125, 0.125, 0.1329], ["Si", 0.375, 0.375, 0.1329], ["Si", 0.125, 0.625, 0.1329], ["Si", 0.375, 0.875, 0.1329], ["Si", 0.625, 0.125, 0.1329], ["Si", 0.875, 0.375, 0.1329], ["Si", 0.625, 0.625, 0.1329], ["Si", 0.875, 0.875, 0.1329], ["Si", 0.001, 0.9973, 0.0884], ["Si", 0.25, 0.2502, 0.0854], ["Si", 0.0012, 0.4987, 0.0854], ["Si", 0.2497, 0.75, 0.0908], ["Si", 0.497, 0.0029, 0.0866], ["Si", 0.7473, 0.2529, 0.091], ["Si", 0.4982, 0.5024, 0.0876], ["Si", 0.7503, 0.75, 0.0849], ["Si", 0.1299, 0.3753, 0.0382], ["Si", 0.3669, 0.1198, 0.0389], ["Si", 0.1266, 0.867, 0.0454], ["Si", 0.3708, 0.6319, 0.0448], ["Si", 0.6257, 0.3739, 0.045], ["Si", 0.8696, 0.1268, 0.0486], ["Si", 0.6249, 0.8817, 0.0409], ["Si", 0.8753, 0.6228, 0.0383], ["Si", 0.9769, 0.2557, 0.0019], ["Si", 0.2567, 0.9657, 0.9947], ["Si", 0.0238, 0.7329, 0.9961], ["Si", 0.2352, 0.5314, 0.9948], ["Si", 0.5163, 0.2343, 0.9999], ["Si", 0.7294, 0.0367, 0.9995], ["Si", 0.4772, 0.775, 0.9992], ["Si", 0.7738, 0.4647, 0.9964], ["O", 0.7022, 0.5755, 0.7477], ["O", 0.1527, 0.6641, 0.5892], ["Hf", 0.9636, 0.8653, 0.7791], ["Sc", 0.4127, 0.1199, 0.7289], ["Sc", 0.0302, 0.2583, 0.5051], ["O", 0.3948, 0.5944, 0.5809], ["Sc", 0.6199, 0.2222, 0.53], ["O", 0.6165, 0.8578, 0.6187], ["O", 0.5353, 0.6987, 0.9589], ["O", 0.9255, 0.7166, 0.7446], ["O", 0.6079, 0.2554, 0.8744], ["O", 0.8989, 0.3733, 0.6236], ["Hf", 0.3536, 0.4321, 0.6701], ["Sc", 0.0976, 0.15, 0.7325], ["O", 0.5169, 0.4419, 0.707], ["O", 0.4575, 0.038, 0.6695], ["O", 0.2027, 0.3146, 0.9217], ["O", 0.3822, 0.8836, 0.4553], ["Sc", 0.7611, 0.4955, 0.6006], ["O", 0.1391, 0.9206, 0.7962], ["Sc", 0.2296, 0.0725, 0.8295], ["O", 0.7017, 0.5692, 0.8527], ["O", 0.8659, 0.7972, 0.6574], ["O", 0.92, 0.5306, 0.693], ["Sc", 0.2598, 0.8684, 0.7495], ["O", 0.8943, 0.7603, 0.8291], ["Sc", 0.9915, 0.981, 0.9319], ["O", 0.5152, 0.5456, 0.4936], ["O", 0.8867, 0.6148, 0.5776], ["O", 0.2498, 0.0282, 0.7129], ["Sc", 0.747, 0.1197, 0.8962], ["O", 0.7537, 0.2826, 0.7224], ["Hf", 0.3673, 0.3258, 0.8996], ["Sc", 0.8005, 0.0874, 0.7406], ["O", 0.9975, 0.0772, 0.4847], ["O", 0.2191, 0.234, 0.4969], ["O", 0.0367, 0.354, 0.735], ["O", 0.3245, 0.288, 0.7102], ["Sc", 0.832, 0.0237, 0.5372], ["O", 0.6614, 0.3773, 0.565], ["O", 0.7032, 0.4792, 0.9494], ["Sc", 0.5446, 0.9634, 0.5598], ["O", 0.0643, 0.3762, 0.8483], ["O", 0.4979, 0.517, 0.7865], ["O", 0.3454, 0.8203, 0.6188], ["O", 0.9749, 0.813, 0.9558], ["Hf", 0.9583, 0.9568, 0.6564], ["Sc", 0.6099, 0.7099, 0.516], ["O", 0.3245, 0.5043, 0.9536], ["O", 0.8713, 0.9907, 0.8783], ["O", 0.8824, 0.3653, 0.9857], ["O", 0.2328, 0.7268, 0.4943], ["O", 0.7831, 0.3969, 0.8026], ["O", 0.5059, 0.2594, 0.7768], ["O", 0.3925, 0.0726, 0.5789], ["O", 0.0375, 0.4954, 0.4957], ["O", 0.5311, 0.0453, 0.4959], ["Hf", 0.7939, 0.6683, 0.6975], ["O", 0.7198, 0.8619, 0.5384], ["O", 0.5978, 0.7722, 0.8246], ["O", 0.3254, 0.6506, 0.8453], ["O", 0.474, 0.3113, 0.957], ["Sc", 0.8202, 0.603, 0.8036], ["O", 0.1291, 0.896, 0.6468], ["O", 0.8764, 0.8862, 0.459], ["O", 0.6028, 0.0394, 0.7383], ["O", 0.6813, 0.0919, 0.5666], ["Sc", 0.1944, 0.531, 0.8323], ["Sc", 0.7935, 0.7834, 0.5925], ["O", 0.1241, 0.6268, 0.9804], ["O", 0.7376, 0.6795, 0.4735], ["O", 0.9443, 0.1678, 0.7755], ["Sc", 0.3021, 0.7341, 0.5549], ["O", 0.4492, 0.2981, 0.5309], ["Sc", 0.5103, 0.6962, 0.619], ["O", 0.977, 0.9816, 0.7244], ["O", 0.2279, 0.5055, 0.7682], ["O", 0.3732, 0.8741, 0.9825], ["O", 0.7937, 0.9413, 0.7845], ["O", 0.9964, 0.1749, 0.6696], ["O", 0.1835, 0.1448, 0.609], ["O", 0.3707, 0.3877, 0.4535], ["O", 0.1166, 0.3541, 0.5654], ["O", 0.2162, 0.1996, 0.7832], ["O", 0.0012, 0.1755, 0.9576], ["Sc", 0.2913, 0.9998, 0.6364], ["O", 0.1875, 0.5179, 0.6744], ["Hf", 0.6194, 0.9512, 0.6764], ["Sc", 0.5126, 0.6344, 0.7272], ["O", 0.8001, 0.0186, 0.9537], ["Hf", 0.6331, 0.3907, 0.7559], ["Hf", 0.0226, 0.2416, 0.6063], ["O", 0.1718, 0.9907, 0.9536], ["Sc", 0.0482, 0.5439, 0.5605], ["O", 0.4021, 0.0116, 0.7901], ["Hf", 0.3077, 0.232, 0.5663], ["Sc", 0.5112, 0.5207, 0.9543], ["Sc", 0.5177, 0.1456, 0.8328], ["Hf", 0.0806, 0.5641, 0.7302], ["O", 0.3176, 0.3979, 0.8411], ["O", 0.3644, 0.1606, 0.8676], ["O", 0.748, 0.19, 0.485], ["O", 0.6338, 0.7919, 0.7119], ["Sc", 0.9011, 0.344, 0.6891], ["O", 0.6858, 0.5993, 0.6503], ["O", 0.7797, 0.0343, 0.6765], ["O", 0.9972, 0.5351, 0.7922], ["O", 0.4084, 0.6262, 0.671], ["O", 0.5055, 0.4818, 0.8915], ["O", 0.6353, 0.6235, 0.5714], ["Sc", 0.7077, 0.4087, 0.8837], ["Hf", 0.0463, 0.254, 0.8981], ["Sc", 0.7578, 0.8771, 0.8474], ["O", 0.3721, 0.3541, 0.6115], ["O", 0.1658, 0.7321, 0.7186], ["Sc", 0.5505, 0.8917, 0.7779], ["O", 0.9003, 0.3506, 0.4574], ["O", 0.9009, 0.9458, 0.5917], ["Sc", 0.2163, 0.7127, 0.651], ["O", 0.4678, 0.8079, 0.5396], ["O", 0.0948, 0.0999, 0.8727], ["O", 0.636, 0.0199, 0.8519], ["O", 0.9367, 0.1845, 0.5549], ["O", 0.4209, 0.7794, 0.7534], ["Hf", 0.5033, 0.6131, 0.8414], ["Sc", 0.3331, 0.3554, 0.7767], ["Sc", 0.4988, 0.4634, 0.5551], ["O", 0.8536, 0.2759, 0.8871], ["O", 0.6224, 0.1359, 0.9827], ["Hf", 0.9579, 0.3429, 0.797]]}, "structure_after_r2scan": {"lattice_angstrom": [[10.88, 0.0, 0.0], [0.0, 10.88, 0.0], [0.0, 0.0, 30.697]], "sites_fractional": [["Si", 0.973, 0.9899, 0.4405], ["Si", 0.2721, 0.2697, 0.4468], ["Si", 0.9827, 0.4729, 0.4469], ["Si", 0.2744, 0.7731, 0.4461], ["Si", 0.4827, 0.9862, 0.4481], ["Si", 0.7777, 0.2538, 0.4392], ["Si", 0.4736, 0.4861, 0.4435], ["Si", 0.7856, 0.7715, 0.4387], ["Si", 0.1263, 0.3727, 0.4012], ["Si", 0.3779, 0.1264, 0.4024], ["Si", 0.1281, 0.8791, 0.403], ["Si", 0.3738, 0.6302, 0.3993], ["Si", 0.6279, 0.3778, 0.4033], ["Si", 0.8743, 0.1207, 0.3918], ["Si", 0.6267, 0.8786, 0.4019], ["Si", 0.8888, 0.624, 0.3989], ["Si", 0.0039, 0.252, 0.3534], ["Si", 0.2506, 0.0032, 0.3563], ["Si", 0.0095, 0.7523, 0.355], ["Si", 0.2496, 0.5011, 0.3554], ["Si", 0.5034, 0.2513, 0.3566], ["Si", 0.7437, 0.9963, 0.3526], ["Si", 0.5032, 0.7523, 0.3554], ["Si", 0.7518, 0.5019, 0.3561], ["Si", 0.125, 0.125, 0.3101], ["Si", 0.375, 0.375, 0.3101], ["Si", 0.125, 0.625, 0.3101], ["Si", 0.375, 0.875, 0.3101], ["Si", 0.625, 0.125, 0.3101], ["Si", 0.875, 0.375, 0.3101], ["Si", 0.625, 0.625, 0.3101], ["Si", 0.875, 0.875, 0.3101], ["Si", 0.0, 0.0, 0.2658], ["Si", 0.25, 0.25, 0.2658], ["Si", 0.0, 0.5, 0.2658], ["Si", 0.25, 0.75, 0.2658], ["Si", 0.5, 0.0, 0.2658], ["Si", 0.75, 0.25, 0.2658], ["Si", 0.5, 0.5, 0.2658], ["Si", 0.75, 0.75, 0.2658], ["Si", 0.125, 0.375, 0.2215], ["Si", 0.375, 0.125, 0.2215], ["Si", 0.125, 0.875, 0.2215], ["Si", 0.375, 0.625, 0.2215], ["Si", 0.625, 0.375, 0.2215], ["Si", 0.875, 0.125, 0.2215], ["Si", 0.625, 0.875, 0.2215], ["Si", 0.875, 0.625, 0.2215], ["Si", 0.0, 0.25, 0.1772], ["Si", 0.25, 0.0, 0.1772], ["Si", 0.0, 0.75, 0.1772], ["Si", 0.25, 0.5, 0.1772], ["Si", 0.5, 0.25, 0.1772], ["Si", 0.75, 0.0, 0.1772], ["Si", 0.5, 0.75, 0.1772], ["Si", 0.75, 0.5, 0.1772], ["Si", 0.125, 0.125, 0.1329], ["Si", 0.375, 0.375, 0.1329], ["Si", 0.125, 0.625, 0.1329], ["Si", 0.375, 0.875, 0.1329], ["Si", 0.625, 0.125, 0.1329], ["Si", 0.875, 0.375, 0.1329], ["Si", 0.625, 0.625, 0.1329], ["Si", 0.875, 0.875, 0.1329], ["Si", 0.0, 0.9979, 0.0888], ["Si", 0.2497, 0.25, 0.0858], ["Si", 0.9991, 0.4992, 0.0856], ["Si", 0.248, 0.7513, 0.0913], ["Si", 0.4966, 0.0024, 0.0868], ["Si", 0.7466, 0.2531, 0.0911], ["Si", 0.4974, 0.5028, 0.0881], ["Si", 0.749, 0.7501, 0.0852], ["Si", 0.1276, 0.3749, 0.0391], ["Si", 0.3646, 0.1179, 0.0392], ["Si", 0.123, 0.867, 0.046], ["Si", 0.369, 0.6312, 0.046], ["Si", 0.6212, 0.3725, 0.045], ["Si", 0.8684, 0.126, 0.0488], ["Si", 0.6222, 0.8797, 0.0409], ["Si", 0.8708, 0.6216, 0.0384], ["Si", 0.9739, 0.2571, 0.0027], ["Si", 0.2533, 0.9642, 0.9961], ["Si", 0.0211, 0.7315, 0.9979], ["Si", 0.2322, 0.5313, 0.9972], ["Si", 0.5133, 0.2316, 0.0004], ["Si", 0.7266, 0.0363, 0.001], ["Si", 0.4722, 0.7734, 0.9999], ["Si", 0.7681, 0.4628, 0.9972], ["O", 0.6965, 0.5684, 0.7455], ["O", 0.1438, 0.6531, 0.589], ["Hf", 0.9558, 0.8616, 0.7773], ["Sc", 0.4056, 0.1141, 0.7275], ["Sc", 0.0296, 0.2544, 0.5028], ["O", 0.3847, 0.5848, 0.5789], ["Sc", 0.6127, 0.2171, 0.5278], ["O", 0.6102, 0.8532, 0.6175], ["O", 0.5287, 0.6955, 0.9596], ["O", 0.9142, 0.7144, 0.7427], ["O", 0.597, 0.2509, 0.8747], ["O", 0.9063, 0.3796, 0.6189], ["Hf", 0.348, 0.4264, 0.6684], ["Sc", 0.0908, 0.1459, 0.7304], ["O", 0.5092, 0.4362, 0.7057], ["O", 0.4489, 0.0281, 0.6692], ["O", 0.1974, 0.3152, 0.9185], ["O", 0.3836, 0.8743, 0.4569], ["Sc", 0.7531, 0.4938, 0.5972], ["O", 0.1315, 0.9169, 0.7947], ["Sc", 0.2215, 0.0683, 0.8288], ["O", 0.6967, 0.5595, 0.8509], ["O", 0.8577, 0.7917, 0.6546], ["O", 0.9154, 0.5263, 0.6915], ["Sc", 0.2524, 0.8651, 0.7481], ["O", 0.886, 0.7563, 0.827], ["Sc", 0.9869, 0.9783, 0.9338], ["O", 0.5109, 0.5429, 0.4915], ["O", 0.8783, 0.6153, 0.5759], ["O", 0.2412, 0.0238, 0.7115], ["Sc", 0.7377, 0.1144, 0.898], ["O", 0.7485, 0.2786, 0.7188], ["Hf", 0.3647, 0.3195, 0.8991], ["Sc", 0.794, 0.083, 0.7383], ["O", 0.9963, 0.0743, 0.4838], ["O", 0.2171, 0.2265, 0.4954], ["O", 0.031, 0.3478, 0.7321], ["O", 0.3185, 0.2823, 0.7089], ["Sc", 0.8245, 0.023, 0.5339], ["O", 0.6548, 0.3731, 0.5627], ["O", 0.6972, 0.4767, 0.9498], ["Sc", 0.5382, 0.96, 0.5586], ["O", 0.0553, 0.3696, 0.8462], ["O", 0.4934, 0.5127, 0.7851], ["O", 0.3347, 0.8121, 0.6178], ["O", 0.9724, 0.8102, 0.9567], ["Hf", 0.9506, 0.9502, 0.6541], ["Sc", 0.6009, 0.7075, 0.5133], ["O", 0.3194, 0.5002, 0.9558], ["O", 0.8621, 0.9866, 0.8793], ["O", 0.8784, 0.3655, 0.986], ["O", 0.2286, 0.7196, 0.4925], ["O", 0.7762, 0.387, 0.7998], ["O", 0.5014, 0.2535, 0.7754], ["O", 0.3857, 0.0651, 0.579], ["O", 0.0275, 0.4811, 0.4982], ["O", 0.5246, 0.0403, 0.4954], ["Hf", 0.7873, 0.6618, 0.695], ["O", 0.7093, 0.8617, 0.5366], ["O", 0.5917, 0.766, 0.8238], ["O", 0.3207, 0.6439, 0.8443], ["O", 0.467, 0.3054, 0.9569], ["Sc", 0.8122, 0.5987, 0.8014], ["O", 0.1207, 0.8866, 0.6463], ["O", 0.8725, 0.8858, 0.4595], ["O", 0.5961, 0.0322, 0.7375], ["O", 0.6753, 0.0896, 0.5653], ["Sc", 0.1907, 0.5239, 0.832], ["Sc", 0.7868, 0.7825, 0.5895], ["O", 0.1226, 0.627, 0.982], ["O", 0.7397, 0.6783, 0.4756], ["O", 0.9391, 0.1625, 0.773], ["Sc", 0.2902, 0.7249, 0.5533], ["O", 0.442, 0.2916, 0.5307], ["Sc", 0.4992, 0.6942, 0.6146], ["O", 0.9696, 0.9768, 0.7222], ["O", 0.2206, 0.4984, 0.7678], ["O", 0.3688, 0.8722, 0.9827], ["O", 0.7894, 0.9415, 0.7839], ["O", 0.9861, 0.1709, 0.6673], ["O", 0.1749, 0.133, 0.6076], ["O", 0.3658, 0.3851, 0.4542], ["O", 0.1193, 0.3413, 0.5647], ["O", 0.2087, 0.195, 0.7818], ["O", 0.9999, 0.1775, 0.958], ["Sc", 0.2834, 0.9922, 0.6349], ["O", 0.1811, 0.5106, 0.6736], ["Hf", 0.6118, 0.9433, 0.6757], ["Sc", 0.5061, 0.6291, 0.7254], ["O", 0.798, 0.0156, 0.9551], ["Hf", 0.6281, 0.3841, 0.7536], ["Hf", 0.017, 0.2334, 0.6035], ["O", 0.1674, 0.9912, 0.9549], ["Sc", 0.036, 0.5291, 0.5638], ["O", 0.3933, 0.0071, 0.7888], ["Hf", 0.3007, 0.2252, 0.5654], ["Sc", 0.504, 0.518, 0.9555], ["Sc", 0.5118, 0.1412, 0.8322], ["Hf", 0.0752, 0.5575, 0.7288], ["O", 0.3148, 0.392, 0.8397], ["O", 0.3575, 0.1552, 0.8663], ["O", 0.7437, 0.1809, 0.484], ["O", 0.6283, 0.7835, 0.7102], ["Sc", 0.8967, 0.3414, 0.6855], ["O", 0.6809, 0.5879, 0.6486], ["O", 0.7716, 0.0261, 0.675], ["O", 0.9877, 0.5294, 0.7895], ["O", 0.4018, 0.621, 0.6689], ["O", 0.4996, 0.4783, 0.8917], ["O", 0.6271, 0.6201, 0.5691], ["Sc", 0.6993, 0.4035, 0.8854], ["Hf", 0.0394, 0.2511, 0.8977], ["Sc", 0.7527, 0.875, 0.8468], ["O", 0.3641, 0.3437, 0.6114], ["O", 0.1589, 0.7258, 0.7183], ["Sc", 0.5404, 0.8869, 0.7779], ["O", 0.8942, 0.3449, 0.4566], ["O", 0.8947, 0.9442, 0.5893], ["Sc", 0.2081, 0.7056, 0.6498], ["O", 0.4607, 0.7981, 0.5436], ["O", 0.087, 0.0971, 0.8719], ["O", 0.6284, 0.0147, 0.8513], ["O", 0.9286, 0.1831, 0.5522], ["O", 0.4142, 0.7758, 0.7516], ["Hf", 0.4984, 0.6056, 0.8406], ["Sc", 0.3274, 0.3491, 0.7755], ["Sc", 0.4926, 0.4591, 0.5519], ["O", 0.8432, 0.2702, 0.8889], ["O", 0.6212, 0.1357, 0.9823], ["Hf", 0.9516, 0.3382, 0.7944]]}, "definitions": "The barrier for holes is the channel's valence edge less the insulator's, and that for electrons is the insulator's conduction edge less the channel's. By our own rule, the glass's valence edge passes over one filled level for every 20 anions, which in oxides usually puts it 0.2 to 0.7 eV under the highest, and with nitrogen can put it further. Its conduction edge passes over up to as many empty levels that are spread over fewer than ten atoms.", "run_times": ["r²SCAN and HSE06 on the channel's crystal in our DFT code (8 atoms): 26 s on 16 vCPUs (Intel Xeon).", "melt, quench and vibrations of the glass with PET-MAD, 6 runs (106 atoms): 2,144 to 2,496 s each on 4 vCPUs (AMD EPYC).", "r²SCAN relaxation of the glass in our DFT code, 6 runs (106 atoms): 123 to 432 s each on 16 vCPUs (AMD EPYC).", "levels of the glass in our DFT code, once with HSE06 and twice with dielectric-dependent PBE0, 6 runs (106 atoms): 331 to 593 s each on 16 vCPUs (AMD EPYC).", "melt and quench of the insulator on the channel with PET-MAD, 10 runs (218 atoms): 603 to 1,616 s each on 16 vCPUs (AMD EPYC, Intel Xeon).", "r²SCAN relaxation of the stack in our DFT code, 10 runs (218 atoms): 156 to 332 s each on 16 vCPUs (AMD EPYC, Intel Xeon)."]}